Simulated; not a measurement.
{"formula": "BeCdSn2As4", "space_group": "I-4", "property": "Seebeck coefficient against doping and temperature", "of": {"carriers": "electrons"}, "method": {"name": "Boltzmann equation at a constant relaxation time, on r²SCAN's bands with spin–orbit coupling and without rVV10", "program": "The DFT code and BoltzTraP2 26.3.1", "known_error": "In our tests on 18 doped crystals with gaps under 1 eV in r²SCAN, it missed 76 measured coefficients by 24 μV/K in the median, and nine in ten by under 100."}, "notes": ["BoltzTraP2 interpolated the bands from 207 k-points that symmetry leaves distinct, and misses further points near the edges by about 1 meV.", "The undoped values hang on the gap, and the coefficient above all on the assumption that electrons and holes have the same relaxation time. At 300 K they hold only for a perfect crystal, since a real one's defects can outnumber so few carriers.", "Each mass is that of one parabolic band with as many electrons and the same conductivity or Seebeck coefficient. Those are of the electrons alone, and count the undoped crystal's own among them.", "The values without an axis are for grains of all orientations side by side.", "While one sign of carrier conducts, the coefficient depends on how the relaxation time changes with energy, and not on its length. The second set of values has scattering in proportion to the density of states, which in doped crystals missed measurements by more, nearly always falling short, and sometimes had the wrong sign.", "Doping only moves the Fermi level in the static crystal's bands, which is crude at 10²¹ per cm³. Phonon drag and polarons are left out, and whether the crystal can be so doped or so heated isn't calculated.", "The remaining notes are on the crystal's structure and ground state.", "With spin–orbit coupling a gap in r²SCAN+rVV10 is usually too narrow, so it needn't be nearer the real one than the gap without."], "caution": "Some of these results are doubtful; see the notes after them.", "structure": {"cell": {"a": 5.817, "c": 11.733}, "sites": [["Be", "2a", 0, 0, 0], ["Cd", "2c", 0, 0.5, 0.25], ["Sn", "2b", 0, 0, 0.5], ["Sn", "2d", 0, 0.5, 0.75], ["As", "8g", 0.2238, 0.2248, 0.8854]], "relaxed_in": "r²SCAN+rVV10", "starting_structure": "a calculated one from the Open Quantum Materials Database"}, "values": {"net_doping_per_cm3": [1e+18, 1e+19, 1e+20, 1e+21], "seebeck_coefficient_microvolt_per_K": {"300 K": [-162, -107, -55, null], "600 K": [-330, -202, -109, null], "900 K": [-237, -280, -160, null]}, "seebeck_coefficient_with_scattering_by_density_of_states_microvolt_per_K": {"300 K": [-85, 41, -9, null], "600 K": [-188, -29, 3, null], "900 K": [-212, -100, 0, null]}, "seebeck_coefficient_by_axis_microvolt_per_K": {"a": {"300 K": [-162, -109, -58, null], "600 K": [-334, -207, -113, null], "900 K": [-257, -288, -167, null]}, "c": {"300 K": [-161, -100, -47, null], "600 K": [-317, -187, -89, null], "900 K": [-170, -252, -131, null]}}, "conductivity_over_relaxation_time_1e18_per_ohm_m_s": {"300 K": [0.38, 2.2, 12, null], "600 K": [0.24, 1.8, 11, null], "900 K": [0.37, 1.4, 10, null]}, "conductivity_over_relaxation_time_by_axis_1e18_per_ohm_m_s": {"a": {"300 K": [0.43, 2.5, 14, null], "600 K": [0.27, 2.1, 14, null], "900 K": [0.42, 1.7, 12, null]}, "c": {"300 K": [0.28, 1.6, 7.6, null], "600 K": [0.17, 1.2, 6.7, null], "900 K": [0.25, 0.91, 5.7, null]}}, "undoped_seebeck_coefficient_microvolt_per_K": {"300 K": -484, "600 K": -248, "900 K": -149}, "undoped_seebeck_coefficient_with_scattering_by_density_of_states_microvolt_per_K": {"300 K": -683, "600 K": -344, "900 K": -229}, "undoped_seebeck_coefficient_by_axis_microvolt_per_K": {"a": {"300 K": -478, "600 K": -262, "900 K": -174}, "c": {"300 K": -502, "600 K": -206, "900 K": -67}}, "undoped_conductivity_over_relaxation_time_1e18_per_ohm_m_s": {"300 K": 0.00021, "600 K": 0.038, "900 K": 0.31}, "undoped_conductivity_over_relaxation_time_by_axis_1e18_per_ohm_m_s": {"a": {"300 K": 0.00024, "600 K": 0.043, "900 K": 0.35}, "c": {"300 K": 0.00015, "600 K": 0.028, "900 K": 0.22}}, "undoped_carriers_of_each_sign_per_cm3": {"300 K": 410000000000000.0, "600 K": 1.2e+17, "900 K": 1.5e+18}, "fermi_level_above_the_conduction_band_bottom_eV": {"300 K": [0.05, 0.16, 0.31, null], "600 K": [-0.03, 0.1, 0.29, null], "900 K": [-0.1, 0.03, 0.25, null]}, "conductivity_mass_in_electron_masses": {"300 K": [0.074, 0.13, 0.23, null], "600 K": [0.12, 0.16, 0.25, null], "900 K": [0.19, 0.2, 0.28, null]}, "seebeck_mass_in_electron_masses": {"300 K": [0.068, 0.18, 0.4, null], "600 K": [0.15, 0.23, 0.43, null], "900 K": [0.27, 0.31, 0.48, null]}, "highest_power_factor_over_relaxation_time_1e10_W_per_m_K2_s": {"300 K": 3.9, "600 K": 16, "900 K": 38}, "doping_at_that_power_factor_per_cm3": {"300 K": 5e+19, "600 K": 5e+20, "900 K": 6e+20}, "seebeck_coefficient_at_that_power_factor_microvolt_per_K": {"300 K": -73, "600 K": -67, "900 K": -98}, "with_a_coefficient_of_at_least_100_microvolt_per_K": {"highest_power_factor_over_relaxation_time_1e10_W_per_m_K2_s": {"300 K": 3.2, "600 K": 13, "900 K": 37}, "doping_at_that_power_factor_per_cm3": {"300 K": 2e+19, "600 K": 1e+20, "900 K": 5e+20}, "seebeck_coefficient_at_that_power_factor_microvolt_per_K": {"300 K": -100, "600 K": -100, "900 K": -101}}, "gap_of_these_bands_eV": 0.41}, "ground_state": {"method": "r²SCAN+rVV10", "program": "dft", "energy_above_hull_meV_per_atom": 22, "magnetic_order": "none"}, "notes_on_the_results": {"notes": ["The undoped crystal's own electrons and holes change the coefficient by 10 μV/K or more up to 10¹⁸ per cm³ at 900 K, and the second set's often at heavier doping and lower temperature too. Those values hang on the gap, and on giving electrons and holes the same relaxation time. r²SCAN usually makes a gap too narrow. HSE06 gives these bands a gap of 0.77 eV.", "The bands have a gap of 0.41 eV, against a gap of 0.51 eV without spin–orbit coupling.", "Within 0.3 eV of their bottom, the conduction bands have minima at Γ (one valley) and at the zone-boundary point k = (0.5, 0.5, 0) (2 valleys, 0.16 eV higher). Here k is in the reciprocal axes of the conventional cell. Valleys with a barrier of under 15 meV between them count as one.", "A null Seebeck coefficient at one doping is where the Fermi level would lie over 0.5 eV beyond the gap, which wasn't calculated.", "The highest power factor is sought among the dopings of 10¹⁷ to 10²¹ per cm³ that give the coefficient the carriers' own sign, and leave the Fermi level within 0.5 eV of the gap. At 600 and 900 K it is still rising at one of those limits. At 300, 600 and 900 K its coefficient is under 100 μV/K in size, so the carriers' own conduction of heat would leave a poor thermoelectric.", "The remaining notes are on the crystal's structure and ground state.", "In r²SCAN+rVV10, a gap as narrow as this crystal's is often half the real one, or less."]}, "run_times": {"this_property": ["r²SCAN single point, 2 runs (8 atoms): 9 s (4×4×4 k-mesh) and 15 s (200 k-points) on 4 vCPUs (AMD EPYC).", "r²SCAN single point with band energies, 2 runs (8 atoms, 128 k-points): 10 s (bands at 3 k-points) and 24 s (bands at 97 k-points) on 4 vCPUs (AMD EPYC).", "r²SCAN+SOC single point with band energies, 4 runs (8 atoms, 5×5×5 k-mesh): from 13 s (bands at 15 k-points) to 33 s (bands at 120 k-points) on 16 vCPUs (AMD EPYC), summing to 89 s.", "BoltzTraP2, band interpolation and Boltzmann transport (8 atoms, 14 bands, 207 irreducible k-points): 11 s on 4 vCPUs (Intel Xeon).", "BoltzTraP2, band interpolation and search for valleys (8 atoms, 14 bands, 207 irreducible k-points): 9 s on 4 vCPUs (Intel Xeon).", "Together these used 29 vCPU-minutes."]}}